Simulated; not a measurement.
{"series": "Core levels after a step on hydroxylated β-Ga₂O₃(010), with 5.8 terminal OH and 5.8 bridging OH per nm²: first GaL₃ binds at O–H and loses L as HL; and in this step the grafted group loses L as HL to another O–H", "what_changes": "the ligand L", "about": "These values are gathered from the members' own records, and the series may have further members that aren't given here. A pair of members is compared in the methods that have both. The methods disagree on it if two put it in opposite orders, each by more than any stated margin, and it's otherwise too close to tell if one is within that margin. Signs are counted likewise. A percentage is null where the mean size is within the margin. Agreement between methods doesn't show that they're right.", "quantities": [{"quantity": "Ga 2p3/2 binding energy from the clean face's vacuum level, in eV", "methods_and_checks": ["Plane-wave PAW DFT in VASP 6.6.1, as the difference of total energies with and without a core hole, corrected on a surface for the hole's periodic images. Each functional takes the same structure, which r²SCAN+rVV10 in our DFT code relaxed, mostly from a learned potential's proposal. Each element's binding energies are tied to one measured line, so the functionals' agreement on their size shows little, and it's their changes between members that test them. The runs have a frozen core, and on our test molecules r²SCAN's 2p shifts of Al, Si, P and S were on average 6 to 7% larger than all-electron PySCF's, by up to 0.6 eV, and some metals' were off by as large a share or more. A small shift whose initial- and final-state parts nearly cancel can be off by a larger one. A member with unlike atoms of an element gives the sort that its note names. Unless the quantity names an element, that atom can be of another element from one member to the next, as the one that binds comes first. Outside metals each face has its own zero, its vacuum level, so a change of binding energy between faces includes that of their potentials, and spectra wouldn't show it as it stands. Members can differ in their site and coverage, and their own records have the known errors."], "members": [{"member": "Et", "note": "2p3/2 of Ga in C2H5Ga, bonded to C, and to 4 O of the surface; its sort is unchecked against measurements", "r²SCAN": 1122.06, "HSE06": 1122.19, "PBEsol": 1121.86}, {"member": "Me", "note": "2p3/2 of Ga in CH3Ga, bonded to C, and to 4 O of the surface; its sort is unchecked against measurements", "r²SCAN": 1122.15, "HSE06": 1122.27, "PBEsol": 1121.94}], "agreement": {"margin": 0.1, "all methods": {"on_each_member's_sign": {"agree": 2, "disagree": 0}, "on_each_pair's_order": {"agree": 0, "disagree": 0, "too_close_to_tell": 1}}, "HSE06 against r²SCAN": {"on_each_member's_sign": {"agree": 2, "disagree": 0}, "on_each_pair's_order": {"agree": 0, "disagree": 0, "too_close_to_tell": 1}, "mean_difference": 0.125, "mean_absolute_difference_as_percent_of_the_mean_size": 0.0, "mean_absolute_difference_in_changes_between_members_as_percent_of_their_mean_size": null}, "PBEsol against r²SCAN": {"on_each_member's_sign": {"agree": 2, "disagree": 0}, "on_each_pair's_order": {"agree": 0, "disagree": 0, "too_close_to_tell": 1}, "mean_difference": -0.205, "mean_absolute_difference_as_percent_of_the_mean_size": 0.0, "mean_absolute_difference_in_changes_between_members_as_percent_of_their_mean_size": null}}}, {"quantity": "C 1s binding energy from the clean face's vacuum level, in eV", "methods_and_checks": ["Plane-wave PAW DFT in VASP 6.6.1, as the difference of total energies with and without a core hole, corrected on a surface for the hole's periodic images. Each functional takes the same structure, which r²SCAN+rVV10 in our DFT code relaxed, mostly from a learned potential's proposal. Each element's binding energies are tied to one measured line, so the functionals' agreement on their size shows little, and it's their changes between members that test them. The runs have a frozen core, and on our test molecules r²SCAN's 2p shifts of Al, Si, P and S were on average 6 to 7% larger than all-electron PySCF's, by up to 0.6 eV, and some metals' were off by as large a share or more. A small shift whose initial- and final-state parts nearly cancel can be off by a larger one. A member with unlike atoms of an element gives the sort that its note names. Unless the quantity names an element, that atom can be of another element from one member to the next, as the one that binds comes first. Outside metals each face has its own zero, its vacuum level, so a change of binding energy between faces includes that of their potentials, and spectra wouldn't show it as it stands. Members can differ in their site and coverage, and their own records have the known errors."], "members": [{"member": "Et", "note": "1s of C in C2H5Ga, bonded to 2 H, C and Ga; its sort is unchecked against measurements", "r²SCAN": 288.58, "HSE06": 288.64, "PBEsol": 288.68}, {"member": "Me", "note": "1s of C in CH3Ga, bonded to 3 H and Ga; its sort is unchecked against measurements", "r²SCAN": 288.51, "HSE06": 288.55, "PBEsol": 288.57}], "agreement": {"margin": 0.1, "all methods": {"on_each_member's_sign": {"agree": 2, "disagree": 0}, "on_each_pair's_order": {"agree": 0, "disagree": 0, "too_close_to_tell": 1}}, "HSE06 against r²SCAN": {"on_each_member's_sign": {"agree": 2, "disagree": 0}, "on_each_pair's_order": {"agree": 0, "disagree": 0, "too_close_to_tell": 1}, "mean_difference": 0.05, "mean_absolute_difference_as_percent_of_the_mean_size": 0.0, "mean_absolute_difference_in_changes_between_members_as_percent_of_their_mean_size": null}, "PBEsol against r²SCAN": {"on_each_member's_sign": {"agree": 2, "disagree": 0}, "on_each_pair's_order": {"agree": 0, "disagree": 0, "too_close_to_tell": 1}, "mean_difference": 0.08, "mean_absolute_difference_as_percent_of_the_mean_size": 0.0, "mean_absolute_difference_in_changes_between_members_as_percent_of_their_mean_size": null}}}, {"quantity": "shift from the substrate's own line, of a surface atom that the species has changed, in eV", "methods_and_checks": ["Plane-wave PAW DFT in VASP 6.6.1, as the difference of total energies with and without a core hole, corrected on a surface for the hole's periodic images. Each functional takes the same structure, which r²SCAN+rVV10 in our DFT code relaxed, mostly from a learned potential's proposal. Each element's binding energies are tied to one measured line, so the functionals' agreement on their size shows little, and it's their changes between members that test them. The runs have a frozen core, and on our test molecules r²SCAN's 2p shifts of Al, Si, P and S were on average 6 to 7% larger than all-electron PySCF's, by up to 0.6 eV, and some metals' were off by as large a share or more. A small shift whose initial- and final-state parts nearly cancel can be off by a larger one. A member with unlike atoms of an element gives the sort that its note names. Unless the quantity names an element, that atom can be of another element from one member to the next, as the one that binds comes first. Outside metals each face has its own zero, its vacuum level, so a change of binding energy between faces includes that of their potentials, and spectra wouldn't show it as it stands. Members can differ in their site and coverage, and their own records have the known errors."], "members": [{"member": "Et", "note": "1s of surface O bonded to 2 Ga, and to Ga of the species; its sort is unchecked against measurements", "r²SCAN": -0.12, "HSE06": -0.12, "PBEsol": -0.12}, {"member": "Me", "note": "1s of surface O bonded to 2 Ga, and to Ga of the species; its sort is unchecked against measurements", "r²SCAN": -0.13, "HSE06": -0.13, "PBEsol": -0.12}], "agreement": {"margin": 0.1, "all methods": {"on_each_member's_sign": {"agree": 2, "disagree": 0}, "on_each_pair's_order": {"agree": 0, "disagree": 0, "too_close_to_tell": 1}}, "HSE06 against r²SCAN": {"on_each_member's_sign": {"agree": 2, "disagree": 0}, "on_each_pair's_order": {"agree": 0, "disagree": 0, "too_close_to_tell": 1}, "mean_difference": 0.0, "mean_absolute_difference_as_percent_of_the_mean_size": 0.0, "mean_absolute_difference_in_changes_between_members_as_percent_of_their_mean_size": null}, "PBEsol against r²SCAN": {"on_each_member's_sign": {"agree": 2, "disagree": 0}, "on_each_pair's_order": {"agree": 0, "disagree": 0, "too_close_to_tell": 1}, "mean_difference": 0.005, "mean_absolute_difference_as_percent_of_the_mean_size": 4.0, "mean_absolute_difference_in_changes_between_members_as_percent_of_their_mean_size": null}}}]}